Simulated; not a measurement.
{"material": "amorphous SiO₂/largely crystalline HfO₂ with an oxide layer of 50% Tl and 50% Y", "family": "dipole layers between amorphous silica and largely crystalline hafnia", "design": {"dopant": "Y", "codopant": "Tl", "share": 50}, "added_cations_1e14_per_cm2": {"Tl": 3.63, "Y": 3.63}, "method": "Learned potentials made this structure. NEP89 quenched the two films, and PET-MAD relaxed them, and then, with every mass set to 25 u, melted the middle of the stack at 5000 K, held it at 3200 K for 4.5 ps, cooled it to 1400 K in 9 ps and then to 100 K, and relaxed it. r²SCAN at 500 eV (PAW, Γ point, dipole correction) then relaxed it for up to 12 steps, towards 0.12 eV/Å. Atoms tagged 0 stayed where the potentials put them, and those tagged 2 moved as one body. The undoped stacks' and crystalline oxides' values were calculated beforehand in the DFT code, with the same PAW files. A threshold shift is the vacuum step of a blank, which is the same stack with a layer of HfO₂, less this stack's.", "check_against_measurements": "This method missed its check: for six elements, differences between mean shifts were 0.32 V off, where 0.25 was allowed and predicting no change gives 0.44. That supports a large change's direction, and not its size. The other quantities are unchecked. No measured shift was compared for Tl. Measured with Y alone, in other stacks: −0.14 V for 0.1 nm of its oxide, and −0.22 V for 0.7 nm (Zheng et al., IEEE Transactions on Electron Devices, 2022).", "limits": "There is no silicon channel, gate metal or fixed charge, and the layer was put at the interface by hand. The potentials have no explicit long-range electrostatics. PET-MAD's energies favour large dipoles more than r²SCAN's do, so it probably exaggerates differences between layers. The slab's free faces can set its gap. The melt's height is fixed by an assumed volume for each oxide, which the added thickness mostly repeats.", "note": "This is one small glass. Its step scatters from glass to glass by 0.6 to 1.2 V, depending on the layer, so only the mean of many is a prediction. A state's shares are as the DFT code divides it among the atoms, and another division would give other shares.", "zero_of_the_shifts": "The blank only adds HfO₂ to HfO₂, which should shift nothing, yet its vacuum step lies 0.26 ± 0.05 V from that of the stack with no layer, for an unknown cause. So the zero of these shifts is unsure by about that much, and those from the blank were mostly more negative than the measured ones.", "threshold_shift_of_all_cells_V": {"mean": -0.823, "standard_error": 0.08, "cells": 124, "mean_from_the_stack_with_no_layer": -0.56}, "r2SCAN": {"vacuum_step_hafnia_less_silica_eV": 0.028, "slab_gap_eV": 3.825, "highest_filled_state_shares": {"O": 0.95, "Si": 0.0, "Hf": 0.04, "Tl": 0.0, "Y": 0.0}, "lowest_empty_state_shares": {"O": 0.56, "Si": 0.18, "Hf": 0.05, "Tl": 0.19, "Y": 0.01}, "threshold_shift_V": -1.003, "largest_force_left_eV_per_angstrom": 0.489, "dopants": {"Tl": {"effective_coordination_number": 4.69, "oxygen_bond_angstrom": 2.704, "share_of_its_oxygens_on_Si": 0.39, "share_of_its_oxygens_on_Hf": 0.7}, "Y": {"effective_coordination_number": 4.9, "oxygen_bond_angstrom": 2.234, "share_of_its_oxygens_on_Si": 0.57, "share_of_its_oxygens_on_Hf": 0.5}}, "Si_O_Si_bridges": 43, "oxygens_on_one_Si": 10, "O_O_bonds": 0}, "structure_from_the_learned_potentials": {"cell_angstrom": [10.5, 10.5, 29.0], "elements": "O O O O O O Si O Si Si Si O O O O O Si Si Si O O O O O O Si Si Si O O O Si O O O O Si O O O O Si O O O O Si Si O O Si Si O O Si O O O O O Si Si Si Si O O O Si O O O Si O O Hf O O Hf O Hf O O O Hf O Hf O O O O Hf O Hf Hf Hf Hf O O O O O O Hf O O O Hf O Hf O O O O Hf O O Hf Hf O O O Hf O O Hf O Hf O O O Hf Hf O O O Hf Hf O O O O Hf O O Tl O O Y O O Tl O O Y Tl Y O Y O Tl", "tags": "1011100110110100010100100110001000010111100100001000111100111110010101012111221222212211122121112112112221111211222212122112211221112212211122211111111111111111", "positions_angstrom": [[8.035, 2.851, 9.679], [5.072, 6.774, 6.425], [5.346, 5.885, 9.896], [8.526, 4.357, 11.958], [0.543, 0.193, 12.789], [7.881, 7.636, 6.088], [1.552, 8.604, 6.431], [6.174, 7.963, 10.882], [4.076, 4.969, 9.689], [4.148, 9.952, 6.263], [7.959, 9.5, 14.008], [3.436, 7.945, 10.795], [2.979, 3.093, 6.333], [4.102, 1.87, 12.544], [3.766, 5.393, 8.155], [9.77, 1.144, 8.52], [4.413, 2.364, 6.564], [4.771, 8.19, 11.766], [8.202, 1.289, 8.924], [4.355, 3.576, 10.51], [1.189, 4.68, 7.914], [5.832, 3.13, 6.256], [0.868, 2.268, 11.181], [2.469, 7.542, 7.295], [9.342, 5.638, 5.367], [2.172, 6.908, 10.784], [4.746, 0.726, 11.612], [9.357, 4.074, 5.814], [6.7, 7.83, 8.28], [0.802, 9.751, 7.294], [2.792, 5.443, 10.52], [0.252, 5.694, 8.775], [4.373, 0.968, 5.716], [9.897, 6.681, 7.775], [2.63, 5.498, 5.832], [7.769, 5.82, 9.849], [3.447, 0.871, 8.717], [6.57, 9.659, 14.771], [0.536, 10.229, 10.128], [6.313, 1.205, 11.585], [1.002, 6.911, 9.641], [7.42, 2.819, 6.536], [1.883, 1.278, 8.534], [5.053, 4.42, 13.03], [0.444, 3.66, 5.726], [4.423, 2.023, 8.152], [1.805, 4.212, 6.458], [0.62, 0.262, 8.534], [10.398, 2.497, 14.201], [3.784, 10.035, 7.856], [9.432, 7.019, 6.235], [6.34, 7.835, 6.702], [4.716, 9.746, 12.243], [10.017, 4.733, 9.877], [6.544, 6.91, 9.666], [1.522, 6.809, 12.251], [8.34, 2.939, 5.128], [7.462, 1.465, 7.469], [1.6, 8.929, 17.804], [3.916, 0.62, 10.234], [4.063, 3.46, 12.158], [8.446, 4.344, 10.322], [0.004, 0.861, 14.183], [3.541, 6.37, 6.88], [8.438, 3.956, 7.212], [7.632, 0.033, 9.751], [2.795, 9.296, 5.558], [7.67, 0.376, 11.359], [5.598, 9.187, 6.138], [2.61, 3.95, 12.648], [0.24, 7.899, 5.691], [0.206, 0.845, 11.323], [7.808, 2.931, 21.854], [8.611, 8.04, 14.195], [4.683, 6.425, 19.646], [1.849, 3.079, 16.563], [7.807, 9.932, 21.855], [3.969, 1.177, 22.351], [3.232, 7.102, 15.534], [1.303, 6.426, 23.446], [7.851, 1.179, 23.811], [10.335, 6.428, 22.052], [10.334, 2.928, 22.054], [2.37, 4.061, 18.231], [2.598, 4.677, 23.822], [1.304, 2.926, 23.447], [6.914, 0.024, 18.915], [0.985, 5.03, 14.339], [1.002, 5.36, 17.23], [7.851, 4.679, 23.81], [6.558, 2.926, 23.441], [6.287, 5.394, 18.846], [9.221, 4.677, 22.339], [5.336, 2.902, 19.66], [8.758, 7.138, 16.056], [8.704, 9.992, 19.288], [0.157, 1.177, 23.867], [3.921, 8.221, 20.203], [9.264, 3.413, 17.355], [5.411, 1.176, 23.872], [6.336, 7.823, 19.63], [6.51, 3.766, 15.714], [1.304, 9.926, 23.447], [0.157, 4.678, 23.868], [2.557, 6.43, 21.865], [8.746, 8.866, 17.249], [1.953, 7.13, 17.014], [8.984, 4.755, 20.171], [7.449, 4.447, 17.284], [10.334, 9.926, 22.056], [4.772, 9.183, 17.497], [4.61, 1.069, 20.098], [5.082, 9.927, 22.059], [6.558, 6.426, 23.44], [2.598, 1.18, 23.824], [5.41, 8.176, 23.872], [0.115, 9.648, 16.739], [9.221, 1.177, 22.339], [4.113, 3.007, 18.142], [2.556, 2.931, 21.864], [7.808, 6.431, 21.854], [7.954, 6.551, 19.711], [0.248, 7.678, 15.96], [2.599, 8.179, 23.821], [3.97, 8.176, 22.35], [9.112, 8.17, 20.118], [9.48, 2.999, 19.343], [5.411, 4.676, 23.872], [7.85, 8.178, 23.809], [7.768, 9.649, 12.388], [5.201, 9.611, 19.345], [0.192, 4.034, 15.818], [0.156, 8.176, 23.869], [5.082, 2.927, 22.059], [9.21, 1.221, 20.26], [6.558, 9.926, 23.441], [9.222, 8.177, 22.339], [0.938, 3.278, 19.302], [7.14, 2.964, 18.735], [4.178, 4.548, 20.265], [5.082, 6.426, 22.058], [3.969, 4.676, 22.351], [2.556, 9.933, 21.865], [8.889, 5.143, 15.384], [1.824, 0.526, 19.642], [9.982, 0.476, 18.055], [0.968, 0.338, 15.363], [6.968, 4.944, 14.045], [6.706, 6.603, 15.671], [8.56, 6.161, 17.836], [9.579, 7.63, 11.736], [3.261, 6.067, 18.265], [4.707, 7.335, 13.139], [0.418, 3.947, 12.405], [7.005, 1.126, 16.5], [5.214, 8.168, 15.581], [9.036, 0.154, 14.543], [2.97, 5.894, 13.68], [9.08, 1.145, 11.495], [3.49, 1.506, 15.807]]}, "structure_after_r2SCAN": {"cell_angstrom": [10.5, 10.5, 29.0], "elements": "O O O O O O Si O Si Si Si O O O O O Si Si Si O O O O O O Si Si Si O O O Si O O O O Si O O O O Si O O O O Si Si O O Si Si O O Si O O O O O Si Si Si Si O O O Si O O O Si O O Hf O O Hf O Hf O O O Hf O Hf O O O O Hf O Hf Hf Hf Hf O O O O O O Hf O O O Hf O Hf O O O O Hf O O Hf Hf O O O Hf O O Hf O Hf O O O Hf Hf O O O Hf Hf O O O O Hf O O Tl O O Y O O Tl O O Y Tl Y O Y O Tl", "tags": "1011100110110100010100100110001000010111100100001000111100111110010101012111221222212211122121112112112221111211222212122112211221112212211122211111111111111111", "positions_angstrom": [[8.03, 2.845, 9.644], [5.072, 6.774, 6.425], [5.699, 5.476, 9.506], [8.49, 4.211, 11.902], [0.402, -0.225, 12.702], [7.881, 7.636, 6.088], [1.552, 8.604, 6.431], [5.914, 7.704, 10.787], [4.223, 4.95, 9.634], [4.148, 9.952, 6.263], [7.892, 9.182, 13.869], [3.246, 8.219, 10.776], [2.979, 3.093, 6.333], [4.045, 1.802, 12.466], [3.766, 5.393, 8.155], [9.77, 1.144, 8.52], [4.413, 2.364, 6.564], [4.611, 8.164, 11.714], [8.202, 1.289, 8.924], [4.278, 3.504, 10.368], [1.189, 4.68, 7.914], [5.832, 3.13, 6.256], [0.894, 1.963, 11.218], [2.469, 7.542, 7.295], [9.342, 5.638, 5.367], [2.235, 6.951, 10.785], [4.764, 0.665, 11.59], [9.357, 4.074, 5.814], [6.7, 7.83, 8.28], [0.802, 9.751, 7.294], [3.31, 5.752, 10.655], [0.252, 5.694, 8.775], [4.373, 0.968, 5.716], [9.897, 6.681, 7.775], [2.63, 5.498, 5.832], [7.925, 5.913, 9.917], [3.447, 0.871, 8.717], [6.467, 9.193, 14.56], [0.499, 10.072, 10.035], [6.342, 1.12, 11.616], [1.135, 6.783, 9.608], [7.42, 2.819, 6.536], [1.883, 1.278, 8.534], [4.854, 4.293, 12.925], [0.444, 3.66, 5.726], [4.423, 2.023, 8.152], [1.805, 4.212, 6.458], [0.62, 0.262, 8.534], [10.408, 2.05, 14.137], [3.784, 10.035, 7.856], [9.432, 7.019, 6.235], [6.34, 7.835, 6.702], [4.774, 9.694, 12.211], [10.031, 4.675, 9.835], [6.574, 6.8, 9.6], [1.52, 6.744, 12.203], [8.34, 2.939, 5.128], [7.462, 1.465, 7.469], [1.495, 8.256, 17.672], [3.963, 0.581, 10.202], [3.912, 3.355, 11.984], [8.465, 4.333, 10.278], [-0.122, 0.423, 14.121], [3.541, 6.37, 6.88], [8.438, 3.956, 7.212], [7.584, 0.009, 9.688], [2.795, 9.296, 5.558], [7.647, 0.22, 11.316], [5.598, 9.187, 6.138], [2.426, 3.865, 12.243], [0.24, 7.899, 5.691], [0.165, 0.579, 11.304], [7.638, 2.056, 21.624], [8.727, 7.832, 14.143], [4.579, 5.579, 19.493], [1.844, 2.51, 16.372], [7.638, 9.057, 21.625], [3.799, 0.302, 22.122], [3.179, 6.561, 15.47], [1.134, 5.551, 23.217], [7.682, 0.304, 23.582], [10.166, 5.553, 21.823], [10.165, 2.053, 21.825], [2.371, 3.332, 18.123], [2.429, 3.802, 23.593], [1.134, 2.051, 23.217], [6.82, -0.848, 18.771], [1.057, 4.564, 14.313], [0.899, 4.707, 17.273], [7.681, 3.804, 23.58], [6.389, 2.051, 23.211], [6.173, 4.397, 18.85], [9.052, 3.802, 22.109], [5.238, 2.084, 19.49], [8.65, 6.503, 15.808], [8.615, 9.157, 19.081], [-0.012, 0.302, 23.638], [3.801, 7.372, 19.982], [9.198, 2.726, 17.134], [5.242, 0.301, 23.643], [6.197, 6.926, 19.35], [6.44, 3.216, 15.575], [1.135, 9.051, 23.218], [-0.013, 3.803, 23.639], [2.388, 5.555, 21.636], [8.69, 8.14, 17.127], [1.882, 6.454, 16.923], [8.878, 3.883, 19.878], [7.342, 3.572, 17.234], [10.164, 9.052, 21.826], [4.655, 8.585, 17.302], [4.493, 0.238, 19.884], [4.912, 9.052, 21.83], [6.388, 5.551, 23.211], [2.429, 0.305, 23.594], [5.241, 7.301, 23.642], [0.025, 8.956, 16.577], [9.052, 0.302, 22.11], [4.077, 2.179, 17.921], [2.387, 2.056, 21.634], [7.639, 5.556, 21.624], [7.846, 5.698, 19.503], [0.186, 6.97, 15.843], [2.429, 7.304, 23.591], [3.801, 7.302, 22.12], [8.98, 7.304, 19.9], [9.457, 2.106, 19.092], [5.241, 3.802, 23.642], [7.681, 7.303, 23.579], [7.726, 9.396, 12.228], [5.077, 8.803, 19.175], [0.181, 3.531, 15.754], [-0.013, 7.301, 23.639], [4.912, 2.052, 21.83], [9.106, 0.372, 20.059], [6.389, 9.051, 23.212], [9.052, 7.302, 22.109], [0.892, 2.449, 19.071], [7.061, 2.028, 18.568], [3.911, 3.674, 20.007], [4.913, 5.551, 21.828], [3.799, 3.801, 22.121], [2.387, 9.058, 21.635], [8.92, 4.616, 15.025], [1.704, -0.257, 19.476], [9.832, -0.188, 17.838], [0.803, -0.254, 15.246], [6.916, 4.405, 13.896], [6.686, 6.209, 15.13], [8.216, 5.43, 17.526], [9.642, 7.438, 11.76], [3.267, 5.304, 18.022], [4.445, 7.292, 13.054], [0.281, 3.587, 12.454], [6.639, 0.414, 16.454], [5.1, 7.695, 15.328], [8.826, -0.06, 14.392], [2.878, 5.637, 13.522], [9.054, 0.995, 11.453], [3.349, 0.858, 15.612]]}, "run_times": ["melt and quench of 2 cells with the learned potential PET-MAD, 64 runs (160 atoms): 2,143 to 5,660 s each on 4 vCPUs (AMD EPYC, Intel Xeon).", "r²SCAN relaxation, 124 runs (160 atoms): 97 to 1,588 s each on 16 vCPUs (AMD EPYC, Intel Xeon).", "HSE06 single point, 4 runs (160 atoms): 531 to 1,010 s each on 16 vCPUs (AMD EPYC, Intel Xeon)."]}